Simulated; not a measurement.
{"series": "The resistance of grain boundaries in Ni (fcc): the misorientation of the (111) twin, on other planes through [1-10]", "what_changes": "the plane's inclination to (111). A member keeps its usual name, which may be another description of the same boundary.", "about": "These values are gathered from the members' own records, and the series may have further members that aren't given here. A pair of members is compared in the methods that have both. The methods disagree on it if two put it in opposite orders, each by more than any stated margin, and it's otherwise too close to tell if one is within that margin. Signs are counted likewise. A percentage is null where the mean size is within the margin. Agreement between methods doesn't show that they're right.", "quantities": [{"quantity": "the specific resistance at 300 K, in fΩ m²", "methods_and_checks": ["The resistance leaves out the perfect crystals' ballistic one. In a magnet each spin's resistance is found alone, and the two are combined in parallel. This method missed its lab check. As a share of what measured polycrystals show for each boundary crossed, which is itself uncertain by up to twofold, the median resistance of clean coincidence boundaries was about 90% in Al, 20% in Cu and 20% in Ni. Against less certain measurements it was about 50% in Au and 80% in Mo. Aluminium's coherent twin resisted 9 times as much as in its one measurement, in each of two programs. Earlier studies by this method missed too, as real boundaries in bulk metals resisted more than the calculated ones."], "members": [{"member": "Σ3 (111)[1-10] symmetric tilt boundary, at 0.0°"}, {"member": "Σ3 (771)/(113)[1-10] asymmetric tilt boundary, at 29.5°"}, {"member": "Σ3 (110)/(114)[1-10] asymmetric tilt boundary, at 35.3°"}, {"member": "Σ3 (55-1)/(117)[1-10] asymmetric tilt boundary, at 43.3°"}, {"member": "Σ3 (22-1)/(001)[1-10] asymmetric tilt boundary, at 54.7°"}, {"member": "Σ3 (11-1)/(-1-15)[1-10] asymmetric tilt boundary, at 70.5°"}, {"member": "Σ3 (55-7)/(-1-13)[1-10] asymmetric tilt boundary, at 80.0°"}, {"member": "Σ3 (112)[1-10] symmetric tilt boundary, at 90.0°"}]}]}